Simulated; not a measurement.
{"material": "PtTe₂ on Mo₀.₂₅W₀.₇₅Te₂", "family": "stacked monolayers of transition-metal dichalcogenides", "design": {"first": "Mo0.25W0.75Te2", "second": "PtTe2"}, "what": "The band offsets of one monolayer on another. The barrier for an electron is the second sheet's conduction edge less the first's, and for a hole the first's valence edge less the second's. Where a sheet's two faces are of different elements, the one named last faces the other sheet. A polar sheet's free structure may be given either way up. No sheet's stability was tested. Structures are Cartesian, in Å.", "method": "Each free sheet is relaxed in r²SCAN+rVV10 within its structure type, after a rough relaxation in PBEsol. Its band edges against the vacuum are HSE06's, with r²SCAN's shift by spin–orbit coupling. A slightly strained common cell, relaxed in r²SCAN+rVV10, adds the dipole that joining makes. It stands for a twisted or incommensurate stack, on which the spacing and binding depend. The sheets' mixing of states and screening of each other are left out, as are excitons, and an alloy is one ordered cell. All is in VASP, without spin polarisation.", "check_against_measurements": {"summary": "Five measured barriers for electrons, all between dichalcogenides of Mo, W or Pt, were missed by 0.07 eV on average, and the difference between two that share a sheet by 0.13 eV, against 0.29 for predicting no change. Three are differences of excitons' energies that neglect their binding, so are probably too small (Baranowski 2017, Catanzaro 2023, Zhao 2024), one is converted from a valence offset (Li 2021, with Goryca 2019's gaps), and the only one from tunnelling spectra was missed by 0.26 eV (Zhang 2025). No polar sheet, no sheet of Zr, Hf or Pd, and no gap or binding energy was checked.", "properties": {"barrier for electrons": {"bar": "missed, with only five measured junctions and four independent changes, where it asks for six of each (their error in a change was 0.13 eV, against 0.29 for predicting none)", "least_change_taken_as_resolved": "0.3 eV"}}, "failed": {"barrier for holes": "an error in a change of 1.12 eV, against a bar of 0.35 and 1.07 for predicting no change, mostly through three doubtful measurements among nine"}}, "warnings": ["The telluride alloy is in its prismatic form. Grown crystals with over about 8% of W are distorted semimetals instead (Rhodes et al., arXiv:1610.02480)."], "caution": "Some of these results are doubtful; see the notes after them.", "first": {"name": "Mo0.25W0.75Te2", "formula": "MoW3Te8", "structure_type": "trigonal prisms, with the metals ordered in a 2×2 cell", "edges_against_the_facing_vacuum_eV": {"r2SCAN": {"valence": -4.885, "conduction": -3.723}, "HSE06": {"valence": -5.062, "conduction": -3.582}, "HSE06_with_spin_orbit_shift": {"valence": -4.825, "conduction": -3.601}}, "edges_in_this_cell's_zone": ["K", "K"], "gap_eV": 1.223, "least_direct_gap_eV": 1.223, "vacuum_rise_from_far_to_facing_side_eV": -0.0, "before_relaxing": {"symbols": ["Te", "Mo", "Te", "Te", "W", "Te", "Te", "W", "Te", "Te", "W", "Te"], "cell": [[7.1788, 0.0, 0.0], [-3.5894, 6.217023, 0.0], [0.0, 0.0, 17.58497]], "positions": [[0.0, 2.072341, 7.0], [0.0, 0.0, 8.792485], [0.0, 2.072341, 10.58497], [-1.7947, 5.180853, 7.0], [-1.7947, 3.108512, 8.792485], [-1.7947, 5.180853, 10.58497], [3.5894, 2.072341, 7.0], [3.5894, 0.0, 8.792485], [3.5894, 2.072341, 10.58497], [1.7947, 5.180853, 7.0], [1.7947, 3.108512, 8.792485], [1.7947, 5.180853, 10.58497]]}, "relaxed": {"symbols": ["Te", "Mo", "Te", "Te", "W", "Te", "Te", "W", "Te", "Te", "W", "Te"], "cell": [[7.085691, 0.0, 0.0], [-3.542846, 6.136389, 0.0], [0.0, 0.0, 17.596653]], "positions": [[-0.0, 2.044153, 7.0], [-0.0, 0.0, 8.798326], [-0.0, 2.044153, 10.596653], [-1.772557, 5.114312, 7.0], [-1.767593, 3.070406, 8.798326], [-1.772557, 5.114312, 10.596653], [3.542846, 2.045463, 7.002985], [-0.0, 6.131966, 8.798326], [3.542846, 2.045463, 10.593668], [1.772557, 5.114312, 7.0], [1.767593, 3.070406, 8.798326], [1.772557, 5.114312, 10.596653]]}}, "second": {"name": "PtTe2", "formula": "PtTe2", "structure_type": "octahedra, like CdI₂", "edges_against_the_facing_vacuum_eV": {"r2SCAN": {"valence": -4.886, "conduction": -4.085}, "HSE06": {"valence": -4.987, "conduction": -3.945}, "HSE06_with_spin_orbit_shift": {"valence": -4.587, "conduction": -3.94}}, "edges_in_this_cell's_zone": ["Γ", "0.79 Å⁻¹ from Γ"], "gap_eV": 0.646, "least_direct_gap_eV": 1.376, "vacuum_rise_from_far_to_facing_side_eV": 0.0, "before_relaxing": {"symbols": ["Te", "Pt", "Te"], "cell": [[3.9182, 0.0, 0.0], [-1.9591, 3.393261, 0.0], [0.0, 0.0, 17.092035]], "positions": [[0.0, 2.262174, 7.0], [0.0, 0.0, 8.546017], [1.9591, 1.131087, 10.092035]]}, "relaxed": {"symbols": ["Te", "Pt", "Te"], "cell": [[3.96068, 0.0, 0.0], [-1.98034, 3.43005, 0.0], [0.0, 0.0, 16.809308]], "positions": [[-0.0, 2.2867, 7.0], [-0.0, 0.0, 8.404654], [1.98034, 1.14335, 9.809308]]}}, "alignment": "type I, with both carriers lowest in PtTe₂", "barriers_from_first_into_second_eV": {"electron": -0.225, "hole": -0.352}, "stack": {"principal_strains": [[0.0039, 0.0039], [-0.0038, -0.0038]], "spacing_A": 3.814, "rigid_binding_meV_per_A2": 15.69, "rise_of_second_sheet_by_the_dipole_eV": 0.114, "before_relaxing": {"symbols": ["Te", "Mo", "Te", "Te", "W", "Te", "Te", "W", "Te", "Te", "W", "Te", "Te", "Mo", "Te", "Te", "W", "Te", "Te", "W", "Te", "Te", "W", "Te", "Te", "Mo", "Te", "Te", "W", "Te", "Te", "W", "Te", "Te", "W", "Te", "Te", "Mo", "Te", "Te", "W", "Te", "Te", "W", "Te", "Te", "W", "Te", "Te", "Pt", "Te", "Te", "Pt", "Te", "Te", "Pt", "Te", "Te", "Pt", "Te", "Te", "Pt", "Te", "Te", "Pt", "Te", "Te", "Pt", "Te", "Te", "Pt", "Te", "Te", "Pt", "Te", "Te", "Pt", "Te", "Te", "Pt", "Te", "Te", "Pt", "Te", "Te", "Pt", "Te"], "cell": [[14.226013, 0.0, 0.0], [-7.113006, 12.32009, 0.0], [0.0, 0.0, 23.987961]], "positions": [[0.0, 2.052033, 7.0], [0.0, 0.0, 8.798326], [0.0, 2.052033, 10.596653], [-1.77939, 5.134028, 7.0], [-1.774407, 3.082242, 8.798326], [-1.77939, 5.134028, 10.596653], [3.556504, 2.053348, 7.002985], [1e-06, 6.155605, 8.798326], [3.556504, 2.053348, 10.593668], [1.779391, 5.134028, 7.0], [1.774408, 3.082242, 8.798326], [1.779391, 5.134028, 10.596653], [-3.556503, 8.212078, 7.0], [-3.556503, 6.160045, 8.798326], [-3.556503, 8.212078, 10.596653], [-5.335893, 11.294072, 7.0], [-5.33091, 9.242287, 8.798326], [-5.335893, 11.294072, 10.596653], [1e-06, 8.213393, 7.002985], [-3.556502, 12.31565, 8.798326], [1e-06, 8.213393, 10.593668], [-1.777112, 11.294072, 7.0], [-1.782096, 9.242287, 8.798326], [-1.777112, 11.294072, 10.596653], [7.113007, 2.052033, 7.0], [7.113007, 0.0, 8.798326], [7.113007, 2.052033, 10.596653], [5.333617, 5.134028, 7.0], [5.3386, 3.082242, 8.798326], [5.333617, 5.134028, 10.596653], [10.669511, 2.053348, 7.002985], [7.113007, 6.155605, 8.798326], [10.669511, 2.053348, 10.593668], [8.892398, 5.134028, 7.0], [8.887414, 3.082242, 8.798326], [8.892398, 5.134028, 10.596653], [3.556504, 8.212078, 7.0], [3.556504, 6.160045, 8.798326], [3.556504, 8.212078, 10.596653], [1.777114, 11.294072, 7.0], [1.782097, 9.242287, 8.798326], [1.777114, 11.294072, 10.596653], [7.113008, 8.213393, 7.002985], [3.556504, 12.31565, 8.798326], [7.113008, 8.213393, 10.593668], [5.335894, 11.294072, 7.0], [5.330911, 9.242287, 8.798326], [5.335894, 11.294072, 10.596653], [10.158779, 1.433599, 16.987961], [11.800242, 3.013098, 15.583307], [9.611624, 3.644897, 14.178653], [7.423007, 4.276697, 16.987961], [9.06447, 5.856195, 15.583307], [6.875853, 6.487995, 14.178653], [6.328698, 0.4859, 16.987961], [7.970161, 2.065398, 15.583307], [5.781544, 2.697198, 14.178653], [4.687235, 7.119794, 16.987961], [6.328698, 8.699293, 15.583307], [4.140081, 9.331092, 14.178653], [3.592926, 3.328997, 16.987961], [5.234389, 4.908496, 15.583307], [3.045772, 5.540295, 14.178653], [-4.614389, 11.85829, 16.987961], [4.140081, 1.117699, 15.583307], [1.951463, 1.749499, 14.178653], [1.951463, 9.962892, 16.987961], [3.592927, 11.54239, 15.583307], [1.404309, 12.17419, 14.178653], [0.857155, 6.172095, 16.987961], [2.498618, 7.751594, 15.583307], [0.31, 8.383393, 14.178653], [-0.237154, 2.381298, 16.987961], [1.404309, 3.960797, 15.583307], [-0.784309, 4.592596, 14.178653], [5.781544, 10.910591, 16.987961], [0.31, 0.17, 15.583307], [12.347396, 0.801799, 14.178653], [-1.878617, 9.015193, 16.987961], [-0.237154, 10.594691, 15.583307], [-2.425771, 11.226491, 14.178653], [11.253087, 5.224396, 16.987961], [-1.331463, 6.803894, 15.583307], [-3.52008, 7.435694, 14.178653], [8.517316, 8.067493, 16.987961], [-4.067235, 9.646992, 15.583307], [7.970161, 10.278791, 14.178653]]}, "relaxed": {"symbols": ["Te", "Mo", "Te", "Te", "W", "Te", "Te", "W", "Te", "Te", "W", "Te", "Te", "Mo", "Te", "Te", "W", "Te", "Te", "W", "Te", "Te", "W", "Te", "Te", "Mo", "Te", "Te", "W", "Te", "Te", "W", "Te", "Te", "W", "Te", "Te", "Mo", "Te", "Te", "W", "Te", "Te", "W", "Te", "Te", "W", "Te", "Te", "Pt", "Te", "Te", "Pt", "Te", "Te", "Pt", "Te", "Te", "Pt", "Te", "Te", "Pt", "Te", "Te", "Pt", "Te", "Te", "Pt", "Te", "Te", "Pt", "Te", "Te", "Pt", "Te", "Te", "Pt", "Te", "Te", "Pt", "Te", "Te", "Pt", "Te", "Te", "Pt", "Te"], "cell": [[14.226013, 0.0, 0.0], [-7.113006, 12.32009, 0.0], [0.0, 0.0, 24.229565]], "positions": [[-0.000101, 2.051739, 7.002916], [-0.000232, 0.000421, 8.797192], [-0.000562, 2.052875, 10.594355], [-1.780265, 5.133479, 7.001383], [-1.77354, 3.083038, 8.797374], [-1.784881, 5.138135, 10.586836], [3.556887, 2.053787, 7.006632], [-0.001586, 6.152242, 8.792002], [3.560859, 2.053346, 10.58922], [1.779743, 5.133099, 7.001873], [1.773131, 3.081382, 8.797257], [1.775426, 5.132243, 10.590443], [-3.557561, 8.212126, 7.000337], [-3.558526, 6.16196, 8.793161], [-3.556983, 8.218131, 10.581989], [-5.336379, 11.29481, 7.001969], [-5.331656, 9.245362, 8.794367], [-5.332208, 11.296983, 10.589891], [0.000155, 8.212777, 7.003292], [-3.555195, 12.315483, 8.794229], [-0.003344, 8.211528, 10.572213], [-1.776726, 11.295081, 7.0], [-1.783391, 9.243944, 8.788758], [-1.770409, 11.294719, 10.579797], [7.113571, 2.052699, 7.002416], [7.11641, 0.000422, 8.791593], [7.117404, 2.050963, 10.593172], [5.333653, 5.133852, 7.003245], [5.341766, 3.082709, 8.797865], [5.333215, 5.13275, 10.598238], [10.669639, 2.053484, 7.006815], [7.111777, 6.154909, 8.798196], [10.669045, 2.05337, 10.589664], [8.891824, 5.134223, 7.002765], [8.887384, 3.084452, 8.797705], [8.890839, 5.138175, 10.595064], [3.557153, 8.211025, 7.001803], [3.555519, 6.157258, 8.795756], [3.553087, 8.205841, 10.589739], [1.778031, 11.294189, 7.000819], [1.78371, 9.240681, 8.791326], [1.778759, 11.288322, 10.584253], [7.11239, 8.213272, 7.006775], [3.558081, 12.313908, 8.796388], [7.112039, 8.21474, 10.590358], [5.336295, 11.293969, 7.002807], [5.328421, 9.242199, 8.797442], [5.335688, 11.291411, 10.593838], [10.158088, 1.435111, 17.226544], [11.79984, 3.011796, 15.812417], [9.609868, 3.644773, 14.39895], [7.422392, 4.277201, 17.229565], [9.063416, 5.854874, 15.812882], [6.875397, 6.484488, 14.397316], [6.328547, 0.488066, 17.227495], [7.969486, 2.066249, 15.814297], [5.778565, 2.70098, 14.398824], [4.688156, 7.11876, 17.229058], [6.329069, 8.698742, 15.813212], [4.142187, 9.333786, 14.401542], [3.594616, 3.329194, 17.228465], [5.234557, 4.908785, 15.81464], [3.05308, 5.542132, 14.400421], [-4.614992, 11.858109, 17.22637], [4.139652, 1.11868, 15.814159], [1.951787, 1.74929, 14.399648], [1.951637, 9.963536, 17.226252], [3.594993, 11.542587, 15.812715], [1.400575, 12.181319, 14.405461], [0.858798, 6.171942, 17.227121], [2.500442, 7.751074, 15.815503], [0.314159, 8.385117, 14.411967], [-0.235955, 2.381718, 17.225461], [1.405417, 3.9616, 15.812914], [-0.778229, 4.590735, 14.403441], [5.781118, 10.909344, 17.225801], [0.308906, 0.170114, 15.811228], [12.346743, 0.803481, 14.398877], [-1.879335, 9.014963, 17.226672], [-0.237741, 10.596351, 15.816605], [-2.431991, 11.225775, 14.408607], [-2.973629, 5.224372, 17.22671], [-1.331517, 6.802944, 15.816533], [-3.520894, 7.428793, 14.407372], [8.515495, 8.065677, 17.227917], [-4.068673, 9.647172, 15.815938], [7.966874, 10.273484, 14.401224]]}}, "notes_on_the_results": {"warnings": ["One barrier is too near zero for this method to settle the type of alignment."]}, "run_times": ["r²SCAN+rVV10 relaxation of a free sheet in VASP, on 5×5 k-points (12 atoms): 1,601 s on 16 vCPUs (AMD EPYC).", "r²SCAN and HSE06 bands of a free sheet in VASP, on 6×6 k-points (12 atoms): 385 s on 60 vCPUs (Intel Xeon).", "r²SCAN bands of a free sheet with spin–orbit coupling in VASP, on 6×6 k-points (12 atoms): 180 s on 60 vCPUs (Intel Xeon).", "r²SCAN+rVV10 relaxation of a free sheet in VASP, on 8×8 k-points (3 atoms): 242 s on 16 vCPUs (AMD EPYC).", "r²SCAN and HSE06 bands of a free sheet in VASP, on 12×12 k-points (3 atoms): 158 s on 16 vCPUs (Intel Xeon).", "r²SCAN bands of a free sheet with spin–orbit coupling in VASP, on 24×24 k-points (3 atoms): 163 s on 16 vCPUs (Intel Xeon).", "r²SCAN+rVV10 search for the stack's spacing in VASP, on 2×2 k-points (87 atoms): 3,560 s on 60 vCPUs (AMD EPYC).", "r²SCAN+rVV10 relaxation of the stack in VASP, on 2×2 k-points (87 atoms): 2,735 s on 60 vCPUs (AMD EPYC).", "r²SCAN+rVV10 energy and dipole of the stack in VASP, on 2×2 k-points (87 atoms): 1,655 s on 60 vCPUs (AMD EPYC).", "r²SCAN+rVV10 energy and dipole of the stack's lower sheet in VASP, on 2×2 k-points (48 atoms): 1,045 s on 60 vCPUs (AMD EPYC).", "r²SCAN+rVV10 energy and dipole of the stack's upper sheet in VASP, on 2×2 k-points (39 atoms): 1,023 s on 60 vCPUs (AMD EPYC)."]}